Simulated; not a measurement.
{"formula": "Ba2CdPuO6", "space_group": "P2_1/c", "property": "magnetic ground state among collinear orders", "method": {"name": "r²SCAN+U (U = 1 eV on Pu)", "program": "dft", "known_error": "Our tests don't give its error for the magnetic order of a compound of Np or Pu, and it can choose the wrong order, or give one to a crystal that really has none."}, "notes": ["The moments are spins alone, and a site's is that within a sphere whose radius is about 0.4 of its atom's shortest bond.", "A label such as O1 counts that element's sites, in the structure's order.", "The values with spin–orbit coupling rest on a further run, with no atom moved and the spins started along c. All the others leave it out. A small change in an actinide's spin doesn't show that the coupling matters little.", "The moments on plutonium are the spins alone, without the orbital moment, which opposes the spin and is usually as large or larger. The real moments on plutonium, and their order, may be quite different, or they may vanish.", "With spin–orbit coupling a gap in r²SCAN+U is usually too narrow, so it needn't be nearer the real one than the gap without."], "caution": "Some of these results are doubtful; see the notes after them.", "values": {"magnetic_order": "antiferromagnetic", "kind_of_order_is_decided_in_this_method": true, "net_moment_μB_per_formula_unit": 0.0, "site_moments_μB": {"Pu": [2.14, -2.14], "O1": [0.07, -0.07], "O2": [0.07, -0.07], "O3": [0.07, -0.07]}, "with_spin_orbit": {"sizes_of_spin_moments_μB": {"Pu": 1.94}}, "without_it_on_the_same_k_points": {"sizes_of_spin_moments_μB": {"Pu": 2.14}}, "list_of_orders": [{"order": "the ground state's order (spins opposed in 2/3 of the Pu–Pu pairs at 6.05 Å, half at 6.08 Å and all at 6.12 Å)", "energy_meV_per_magnetic_atom": -6.4}, {"order": "spins opposed in 2/3 of the Pu–Pu pairs at 6.05 Å, all at 6.08 Å and none at 6.12 Å", "energy_meV_per_magnetic_atom": -6.0}, {"order": "spins opposed in 2/3 of the Pu–Pu pairs at 6.05 Å, none at 6.08 Å and all at 6.12 Å", "energy_meV_per_magnetic_atom": -5.8}, {"order": "spins opposed in 2/3 of the Pu–Pu pairs at 6.05 Å, half at 6.08 Å and none at 6.12 Å", "energy_meV_per_magnetic_atom": -5.2}, {"order": "parallel spins", "energy_meV_per_magnetic_atom": 0}]}, "structure": {"cell": {"a": 6.119, "b": 6.041, "c": 10.485, "beta": 125.26}, "sites": [["Ba", "4e", 0.2522, 0.0116, 0.7497], ["Cd", "2a", 0, 0, 0], ["Pu", "2d", 0.5, 0, 0.5], ["O", "4e", 0.2015, 0.0065, 0.2633], ["O", "4e", 0.2781, 0.7216, 0.0311], ["O", "4e", 0.3118, 0.2452, 0.0329]], "relaxed_in": "r²SCAN+U (U = 1 eV on Pu)", "starting_structure": "a calculated one from the Alexandria database"}, "ground_state": {"method": "r²SCAN+U", "program": "dft", "energy_above_hull_meV_per_atom": 0}, "notes_on_the_results": {"notes": ["By their coarse meshes of k-points, the list's energies can be several meV off.", "Spins are opposed in 2/3 of the Pu–Pu pairs at 6.05 Å and in half at 6.08 Å. The spins form alternating (1 1 −1) layers, 4.3 Å apart. With its spins parallel, the net moment is 2.00 μB per formula unit, which counts the spin outside the spheres too.", "This is the lowest state found from nine collinear starts. The list's distances and energies, per Pu, are from rougher runs with fewer k-points, on the structure relaxed from parallel spins. With the two compared states relaxed and with the full k-points, this state lies 6.4 meV per Pu below parallel spins. The list leaves out further states, from −4.8 up.", "The electrons with a U may settle in several states, and this is the lowest that a search found in this cell.", "The ground state's band edges weren't searched for again with spin–orbit coupling, so its gap with that may be too wide."]}}